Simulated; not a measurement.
{"formula": "Pb3Zr2TiO9", "space_group": "Cm", "property": "Seebeck coefficient against doping and temperature", "of": {"carriers": "holes"}, "method": {"name": "Boltzmann equation at a constant relaxation time, on HSE06's bands with spin–orbit coupling, as our own script fitted them to its levels and r²SCAN's", "program": "The DFT code and BoltzTraP2 26.3.1", "known_error": "In our only tests with gaps over 1 eV in r²SCAN, on three oxides and TiCoSb, whose gaps reach 2.2 eV, it fell short of all 14 measured coefficients, typically by a third. Our checks add no k-points between the lines that a note describes, so a value can occasionally be off by several times what they show, above all where many bands cross near an edge, as in a supercell."}, "notes": ["Each mass is that of one parabolic band with as many holes and the same conductivity or Seebeck coefficient.", "The values without an axis are for grains of all orientations side by side. In so low a symmetry the axes are the conductivity's principal ones, which are found anew at each doping and temperature.", "While one sign of carrier conducts, the coefficient depends on how the relaxation time changes with energy, and not on its length. The second set of values has scattering in proportion to the density of states, which in doped crystals missed measurements by more, nearly always falling short, and sometimes had the wrong sign.", "Doping only moves the Fermi level in the static crystal's bands, which is crude at 10²¹ per cm³. Phonon drag and polarons are left out, and whether the crystal can be so doped or so heated isn't calculated.", "The remaining notes are on the crystal's structure and ground state.", "In a wide-gap oxide of Ti, V, Nb, Ta, Mo or W, the gap in r²SCAN is typically 0 to 15% below the measured edge of absorption, by our tests.", "With spin–orbit coupling a gap in r²SCAN is usually too narrow, so it needn't be nearer the real one than the gap without."], "values": {"net_doping_per_cm3": [1e+18, 1e+19, 1e+20, 1e+21], "seebeck_coefficient_microvolt_per_K": {"300 K": [466, 271, 111, 55], "600 K": [590, 394, 218, 96], "900 K": [671, 474, 285, 128]}, "seebeck_coefficient_with_scattering_by_density_of_states_microvolt_per_K": {"300 K": [419, 224, 54, 26], "600 K": [500, 303, 117, 33], "900 K": [563, 366, 176, 48]}, "seebeck_coefficient_by_axis_microvolt_per_K": {"best conducting": {"300 K": [462, 266, 99, 72], "600 K": [560, 364, 183, 121], "900 K": [629, 432, 243, 153]}, "second": {"300 K": [468, 274, 122, 41], "600 K": [609, 413, 238, 79], "900 K": [721, 523, 331, 114]}, "third": {"300 K": [477, 283, 136, 51], "600 K": [638, 443, 268, 84], "900 K": [689, 491, 300, 110]}}, "conductivity_over_relaxation_time_1e18_per_ohm_m_s": {"300 K": [0.04, 0.4, 3.8, 30], "600 K": [0.037, 0.36, 3.5, 28], "900 K": [0.032, 0.32, 3.1, 25]}, "conductivity_over_relaxation_time_by_axis_1e18_per_ohm_m_s": {"best conducting": {"300 K": [0.072, 0.73, 6.7, 32], "600 K": [0.059, 0.58, 5.2, 31], "900 K": [0.043, 0.43, 3.9, 29]}, "second": {"300 K": [0.027, 0.27, 2.6, 32], "600 K": [0.026, 0.26, 2.6, 29], "900 K": [0.027, 0.27, 2.7, 25]}, "third": {"300 K": [0.021, 0.21, 2.2, 26], "600 K": [0.024, 0.24, 2.6, 24], "900 K": [0.025, 0.25, 2.5, 21]}}, "fermi_level_below_the_valence_band_top_eV": {"300 K": [-0.08, -0.01, 0.09, 0.27], "600 K": [-0.21, -0.09, 0.05, 0.25], "900 K": [-0.39, -0.21, -0.02, 0.23]}, "conductivity_mass_in_electron_masses": {"300 K": [0.7, 0.7, 0.73, 0.95], "600 K": [0.77, 0.77, 0.81, 1.0], "900 K": [0.89, 0.89, 0.92, 1.1]}, "seebeck_mass_in_electron_masses": {"300 K": [0.81, 0.8, 0.88, 1.9], "600 K": [1.1, 1.1, 1.2, 1.7], "900 K": [1.3, 1.3, 1.4, 1.6]}, "highest_power_factor_over_relaxation_time_1e10_W_per_m_K2_s": {"300 K": 10, "600 K": 27, "900 K": 42}, "doping_at_that_power_factor_per_cm3": {"300 K": 6e+20, "600 K": 7e+20, "900 K": 7e+20}, "seebeck_coefficient_at_that_power_factor_microvolt_per_K": {"300 K": 73, "600 K": 118, "900 K": 147}, "with_a_coefficient_of_at_least_100_microvolt_per_K": {"highest_power_factor_over_relaxation_time_1e10_W_per_m_K2_s": {"300 K": 5.2}, "doping_at_that_power_factor_per_cm3": {"300 K": 1e+20}, "seebeck_coefficient_at_that_power_factor_microvolt_per_K": {"300 K": 101}}, "gap_of_these_bands_eV": 3.7}, "structure": {"cell": {"a": 5.96, "b": 5.84, "c": 12.179, "beta": 90.65}, "sites": [["Pb", "2a", 0, 0, 0], ["Pb", "2a", 0.0036, 0, 0.3425], ["Pb", "2a", 0.0024, 0, 0.6864], ["Zr", "2a", 0.4472, 0, 0.1843], ["Zr", "2a", 0.4486, 0, 0.5276], ["Ti", "2a", 0.4715, 0, 0.8564], ["O", "2a", 0.3997, 0, 0.0159], ["O", "2a", 0.403, 0, 0.7053], ["O", "2a", 0.4046, 0, 0.3602], ["O", "4b", 0.1586, 0.2517, 0.8633], ["O", "4b", 0.1656, 0.2363, 0.1965], ["O", "4b", 0.1679, 0.2369, 0.5393]], "relaxed_in": "r²SCAN", "starting_structure": "a calculated one from the Materials Project"}, "ground_state": {"method": "r²SCAN", "program": "dft", "energy_above_hull_meV_per_atom": 32, "magnetic_order": "none"}, "notes_on_the_results": {"notes": ["The bands are r²SCAN's, corrected by a fit to HSE06's own levels at 37 k-points. Near the edges the fit misses a point that is left out of it by about 5 meV, on average.", "The bands have a gap of 3.70 eV, against a gap of 3.06 eV in r²SCAN with spin–orbit coupling.", "The sums count the calculated bands' states within 1.2 eV of the band edges, with BoltzTraP2's limit on the Fermi function's argument (fd._FD_XMAX) set to 60. For the second set, our script finds the mean squared velocity at each energy in bins of 0.005 meV, on up to eight randomly shifted k-meshes.", "BoltzTraP2 interpolated the bands from 1,566 k-points that symmetry leaves distinct, and misses further points near the edges by about 1 meV. The crystal's lattice planes lie up to 12.2 Å apart, so each k-point near a band edge was put on a line of 16 across the zone, at right angles to those planes. As a check, the sums were repeated with lines of half as many, and with a Fourier series that is smoother from one line to the next, each time with other random shifts. That changes the given tables of Seebeck coefficients and conductivities by 1% or less, with a coefficient's size taken as at least 86 μV/K and at most 500.", "The highest power factor is sought among the dopings of 10¹⁷ to 10²¹ per cm³ that give the coefficient the carriers' own sign, and leave the Fermi level within 0.5 eV of the gap. At 300 K its coefficient is under 100 μV/K in size, so the carriers' own conduction of heat would leave a poor thermoelectric."]}, "run_times": {"this_property": ["r²SCAN+SOC single point with band energies, 21 runs (15 atoms, 50 k-points): from 20 s (bands at 8 k-points) to 7.1 min (bands at 97 k-points) on 16 vCPUs, summing to 45 min.", "Gaussian-process model of a hybrid's correction to the bands, 3 runs: 2 s each on 4 vCPUs (AMD EPYC), summing to 6 s.", "HSE06+SOC single point with band energies, 2 runs (15 atoms, 16 k-points, light settings): 3.3 min (bands at 12 k-points) and 4.7 min (bands at 18 k-points) on 16 vCPUs (AMD EPYC).", "BoltzTraP2, band interpolation and Boltzmann transport, 3 runs (15 atoms, 26 bands): from 34 s (787 irreducible k-points) to 61 s (1,566 irreducible k-points) on 4 vCPUs (AMD EPYC), summing to 2.5 min.", "Together these used 14 vCPU-hours."]}}